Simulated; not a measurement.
{"formula": "La2CoNi", "space_group": "R3m", "property": "relaxed structure and formation energy", "method": {"name": "r²SCAN+rVV10", "program": "dft", "known_error": "On layered crystals in our tests, it missed measured formation enthalpies by 0.08 eV per atom and volumes by 1.9% on average. Its competing phases and elements may have used any of our builds. Put on one zero, their energies agreed within 0.13 meV per atom in nine of ten, but about one magnetic run in fifty ended in another state."}, "notes": ["A learned potential took the relaxation's first steps, and DFT finished it. No distortion of lower symmetry was looked for, except any that an order of spins or orbitals brings, so the crystal may be unstable against one.", "The hull is built from a list of measured and predicted phases of these elements, in the same method. Most of those were relaxed by a learned potential and then loosely by DFT, which in a few left the potential's cell as it was.", "In our tests the cohesive energies of 22 transition metals missed by 0.4 eV per atom on average, and a compound carries its elements' errors in proportion.", "The states at the Fermi level are averaged over about 0.1 eV.", "A label such as La1 counts that element's sites, in the structure's order.", "r²SCAN puts the magnetic metals Cr, Fe and Co too low in energy beside many of their compounds, so one that has been made can seem unstable, most of all where that element is among its competing phases. In our tests, the formation energies of CoSb, Co₂P, Zr₂Co, HfCo₂, FeGe, FeSi and Cr₃Si lay about 0.1 to 0.2 eV per atom above measured ones, but those of Pt's alloys with Cr or Fe (CrPt₃, FePt, FePt₃ and Fe₃Pt) lay about as far below.", "r²SCAN+rVV10 can give a metal moments that are too large, or that the real one lacks, and can choose the wrong order."], "values": {"formation_energy_eV_per_atom": -0.064, "energy_above_hull_meV_per_atom": 88, "cohesive_energy_eV_per_atom": 4.65, "band_gap_eV": 0.0, "states_at_fermi_level_per_eV_per_atom": 0.91, "unenhanced_sommerfeld_coefficient_mJ_per_K2_per_mol_of_atoms": 2.15, "density_g_per_cm3": 6.43, "volume_Å3_per_atom": 25.53, "magnetic_order": "antiferromagnetic", "kind_of_order_is_decided_in_this_method": true, "net_moment_μB_per_formula_unit": 0.0, "dimensions_of_bonding": 2, "is_polar": true, "nearest_neighbours_Å": {"Co–Ni": 2.34, "La–Ni": 2.98, "La–Co": 2.99}, "neighbours": {"La1": "3 Ni at 2.98 Å, 3 Co at 2.99 Å and 1 La at 3.72 Å", "La2": "3 Co at 2.99 Å, 3 Ni at 2.99 Å and 1 La at 3.72 Å", "Co": "3 Ni at 2.34 Å and 6 La at 2.99 Å", "Ni": "3 Co at 2.34 Å and 6 La (3 at 2.98 and 3 at 2.99 Å)"}, "lowest_mixture_of_other_formulas": [{"formula": "LaCo", "space_group": "P6_3/mmc", "share_of_atoms": 0.5, "formation_energy_eV_per_atom": -0.054, "structure_is_from": "our own calculations"}, {"formula": "LaNi", "space_group": "Cmcm", "share_of_atoms": 0.5, "formation_energy_eV_per_atom": -0.251, "structure_is_from": "the Materials Project"}], "energy_above_that_mixture_meV_per_atom": 88}, "structure": {"cell": {"a": 4.049, "c": 21.58}, "sites": [["La", "3a", 0, 0, 0], ["La", "3a", 0, 0, 0.1725], ["Co", "3a", 0, 0, 0.4197], ["Ni", "3a", 0, 0, 0.7524]], "relaxed_in": "r²SCAN+rVV10", "before_relaxation": {"source": "a calculated one from the Alexandria database", "space_group": "R3m", "cell": {"a": 4.035, "c": 22.048}, "sites": [["La", "3a", 0, 0, 0], ["La", "3a", 0, 0, 0.1717], ["Co", "3a", 0, 0, 0.4194], ["Ni", "3a", 0, 0, 0.7521]]}}, "notes_on_the_results": {"notes": ["The strongest bonds, judged by their lengths, form layers, and the shortest contact between those is La–La at 4.19 Å.", "The formation energy is relative to double hcp La, ferromagnetic fcc Co (lower in r²SCAN+rVV10 than its usual form) and ferromagnetic fcc Ni.", "Another structure of this formula, one from Alexandria in space group P2_1/m, lies 15 meV per atom above the crystal."]}, "run_times": {"relaxation_and_ground_state": ["The learned potential PET-OMat, first guess at the structure, which DFT may not use (4 atoms): 7 s on 4 vCPUs (AMD EPYC).", "r²SCAN+rVV10 single point, 5 runs: from 13 s (4 atoms, 392 k-points, light settings) to 61 s (8 atoms, 196 k-points, spin-polarised, light settings) on 4 vCPUs (Intel Xeon), summing to 3.5 min.", "r²SCAN+rVV10 single point, 6 runs (spin-polarised): from 22 s (8 atoms, 196 k-points, light settings) to 3.9 min (8 atoms, 1,568 k-points) on 16 vCPUs (Intel Xeon), summing to 11 min.", "r²SCAN+rVV10 relaxation, 5 runs (spin-polarised): from 18 s (4 atoms, 400 k-points, 5 steps) to 1.7 min (4 atoms, 2,646 k-points, 6 steps) on 16 vCPUs (Intel Xeon), summing to 4.6 min.", "r²SCAN+rVV10 single point with band energies (8 atoms, 1,568 k-points, bands at 111 k-points, spin-polarised): 2.0 min on 16 vCPUs (Intel Xeon).", "Together these used 5.0 vCPU-hours."]}}